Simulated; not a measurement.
{"formula": "Sb4Se3S3", "space_group": "Pmc2_1", "property": "point defect", "of": {"defect": "F on Se's site", "site": ["Se", "2a", 0, 0.049, 0.6869]}, "method": {"name": "r²SCAN+rVV10 supercell at one k-point, searched from several starting structures in PBEsol, corrected for its size, and set against HSE06's band edges", "program": "VASP 6.6.1, with our DFT code for the band edges and the permittivity, and pydefect 0.10.1 for the correction", "known_error": "Twenty donors' levels were 0.15 eV from measured ones on average, but the seven deeper than 0.1 eV were 0.4 off and the worst 1.4; formation energies were 0.5 eV off for Schottky and Frenkel pairs, nearly all in halides, and a like calculation of neutral oxygen vacancies was 0.8 eV off."}, "notes": ["Charges from +1 to −1 were calculated, in a supercell of 60 atoms whose images lie 11.4 Å apart. There, at one mean-value k-point, away from Γ, VASP relaxed 13 defect structures with PBEsol, and then, with r²SCAN+rVV10, the best at each charge that the defect held. A relaxation stops, often at its first step in the second functional, once it is predicted to gain under 4 meV more in the first or 8 meV in the second, and that gain is counted. One that runs out of steps may have up to 50 meV left. The size correction (after Kumagai and Oba) uses a static permittivity of 12 to 130 by axis. Of three sites it is on the one that is lowest at a charge of +1, by 0.03 and 0.07 eV in PBEsol. Its other charges were started only there, and on another site its levels may differ.", "Only the nearest neighbours are listed, so longer bonds may be left out.", "The remaining notes are on the crystal's structure and ground state.", "Without spin–orbit coupling, a narrow gap in r²SCAN+rVV10 of a compound of Sb, Te, Hg or Tl can be too wide as well as too narrow."], "structure": {"cell": {"a": 3.913, "b": 11.407, "c": 11.611}, "sites": [["Sb", "2a", 0, 0.0885, 0], ["Sb", "2a", 0, 0.2937, 0.3222], ["Sb", "2b", 0.5, 0.2098, 0.6225], ["Sb", "2b", 0.5, 0.4212, 0.9395], ["Se", "2a", 0, 0.049, 0.6869], ["Se", "2a", 0, 0.3815, 0.5285], ["Se", "2b", 0.5, 0.1233, 0.4152], ["S", "2a", 0, 0.3099, 0.8472], ["S", "2b", 0.5, 0.1968, 0.0932], ["S", "2b", 0.5, 0.4454, 0.2651]], "relaxed_in": "r²SCAN+rVV10", "starting_structure": "a calculated one from the Materials Project"}, "values": {"host_band_gap_eV": 1.49, "stable_charges": [1, -1], "transition_levels": [{"charges": "+1/-1", "above_valence_band_eV": 1.28, "below_conduction_band_eV": 0.22}], "formation_energy_with_fermi_level_at_valence_band_top_eV": {"+1": -0.34, "-1": 2.21}, "formation_energy_with_fermi_level_in_mid_gap_eV": 0.4, "growth_for_these_energies": {"favours_the_defect": "most", "chemical_potentials_from_elements_at_0_K_eV": {"F": -3.35, "Se": -0.48}, "in_equilibrium_with": ["the phases into which the crystal would decompose, in its place", "elemental Sb", "solid Sb₂Se₃ from the Materials Project", "solid SbF₃ from the Materials Project"]}}, "ground_state": {"method": "r²SCAN+rVV10", "program": "our DFT code", "energy_above_hull_meV_per_atom": 7, "magnetic_order": "none"}, "notes_on_the_results": {"notes": ["Aligned by the mean electrostatic potential, HSE06's valence-band top lies 0.21 eV below r²SCAN+rVV10's, and its conduction-band bottom 0.15 eV above r²SCAN+rVV10's, whose gap is 1.13 eV with the supercell's settings. These values leave out spin–orbit coupling, which narrows the ground state's gap by 0.05 eV. Unless it is said below, a deep level stays put while those edges move, so its depth changes by that edge's shift.", "The level (+1/−1) takes more than one electron at once (negative U), and there the charge 0 lies 0.21 eV higher by a hydrogen-like estimate.", "At a charge of +1, it has 3 Sb at 2.05 to 2.95 Å, where Se had 3 Sb at 2.68 to 2.78 Å, and lies 0.7 Å off the site. At a charge of −1, it has 2 Sb at 2.04 to 2.82 Å, where Se had 3 Sb at 2.68 to 2.78 Å (of which 1 Sb is now 3.52 Å away), and lies 0.7 Å off the site, and one Sb atom has moved 0.9 Å away from the defect's site.", "These energies put the crystal 7 meV per atom above its competing phases of other formulas, which is within the functional's error, so it is taken as level with them, which narrows the chemical potentials' range or fixes them.", "F₂ is taken as no richer than at 1000 K and 1 bar, and all else is at 0 K. With the Fermi level less than 0.34 eV above the valence-band top its energy is below zero, so it would form until it had pushed the Fermi level back."]}, "run_times": {"this_property": ["Our DFT code, r²SCAN single point, 2 runs (20 atoms): 11 s (20 k-points) and 1.7 min (90 k-points) on 4 vCPUs.", "Our DFT code, r²SCAN single point with band energies, 3 runs (20 atoms): from 8 s (48 k-points, bands at 4 k-points) to 37 s (20 k-points, bands at 60 k-points) on 16 vCPUs, summing to 73 s.", "Our DFT code, r²SCAN single point with band energies (20 atoms, 20 k-points, bands at 13 k-points): 23 s on 4 vCPUs (AMD EPYC 9R45).", "Our DFT code, HSE06 single point with band energies (20 atoms, 32 k-points, bands at 2 k-points): 2.9 min on 32 vCPUs (AMD EPYC).", "Our DFT code, r²SCAN DFPT Γ-point phonons, permittivity and Born charges with their ground state (20 atoms, 40 k-points, 160-point k-mesh for the density and further k-points of its own for the field's response): 13 s on one H100 GPU.", "Our DFT code, r²SCAN DFPT Γ-point phonons with their ground state (20 atoms, 162 k-points): 4.8 min on 16 vCPUs (AMD EPYC).", "pydefect, finite-size charge corrections, 12 runs: 2 to 3 s each on 4 vCPUs, summing to 31 s.", "Its runs, timed or not, include those on the perfect crystal, and any on an element, but not those behind its hull of competing phases."]}}